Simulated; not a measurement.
{"formula": "Au5Ga4", "space_group": "I4/m", "property": "Mössbauer parameters", "of": {"nucleus": "197Au"}, "method": {"name": "r²SCAN", "program": "dft", "known_error": "Those of linear gold(I) were 11 to 38% too small, and those of square-planar gold(III) up to 1.9 mm/s off, most of all where the measured one is near zero."}, "notes": ["Spin–orbit coupling is left out, which can move the gradients at and beside Au. In our tests it moved some heavy elements' by next to nothing, and Bi's in Bi₂Se₃ by over half.", "The line was fitted to shifts from −1.47 to +2.45 mm/s, so one outside that range may be further off."], "values": {"sites": {"Au1": {"isomer_shift_mm_per_s": null, "quadrupole_splitting_mm_per_s": -0.08, "Vzz_1e21_V_per_m2": -0.71, "asymmetry": 0, "Vzz_axis": "along c"}, "Au2": {"isomer_shift_mm_per_s": null, "quadrupole_splitting_mm_per_s": -1.55, "Vzz_1e21_V_per_m2": -14.6, "asymmetry": 0.0, "Vzz_axis": "at right angles to c"}}}, "structure": {"cell": {"a": 9.744, "c": 3.884}, "sites": [["Au", "2a", 0, 0, 0], ["Au", "8h", 0.289, 0.4332, 0], ["Ga", "8h", 0.0943, 0.2738, 0]], "relaxed_in": "r²SCAN", "starting_structure": "a calculated one from the Alexandria database"}, "ground_state": {"method": "r²SCAN", "program": "dft", "energy_above_hull_meV_per_atom": 115, "magnetic_order": "none"}, "notes_on_the_results": {"notes": ["The parameters are for atoms at rest. Velocities are for the γ ray of 77.3 keV. The splitting has the sign of eQVzz, for the ground level's tabulated quadrupole moment Q of +547 mb (Stone, IAEA, INDC(NDS)-0833, 2021). A site's number counts its element's sites in the structure's order.", "At Au1 the isomer shift comes out as +0.92 mm/s.", "At Au2 the isomer shift comes out as +3.76 mm/s.", "By Löwdin's projections in the DFT code, Au1's d orbitals hold 9.67 electrons, and dxy + dx²−y² − (dxz + dyz)/2 − dz² is −0.05, with z along the axis of Vzz; Au2's d orbitals hold 9.61 electrons, and dxy + dx²−y² − (dxz + dyz)/2 − dz² is 0.00, with z along the axis of Vzz. These counts move charge from anions to cations, so they compare only between sites with like neighbours, and to about 0.03 electron. A positive imbalance makes Vzz more positive, but uneven p orbitals, which aren't counted, often outweigh it.", "The isomer shift is against a source in Pt, from the density at the nucleus by a straight line that is fitted to the measured shifts of 12 sites. It misses those by nearly a fifth of their range, so the shift isn't given as a value."]}, "run_times": {"this_property": ["r²SCAN single point with electric field gradients (9 atoms, 2,187 k-points): 89 s on 4 vCPUs (Intel Xeon).", "r²SCAN single point with electric field gradients on a coarser k-mesh as a check (9 atoms, 1,029 k-points): 75 s on 4 vCPUs (Intel Xeon).", "r²SCAN single point (9 atoms, 648 k-points): 55 s on 4 vCPUs (Intel Xeon).", "Together these used 15 vCPU-minutes."]}}